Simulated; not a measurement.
{"formula": "KBaBiO4", "space_group": "I4mm", "property": "orbital make-up of the electronic states", "method": {"name": "r²SCAN, with Löwdin's projections of the states", "program": "our DFT code", "known_error": "In our tests on 61 crystals, our DFT code and VASP agreed within 0.05 eV on a centre and 1 point on a share nine times in ten, but another choice of orbitals often changes a share by 10 to 60% of itself, and typically moves a centre by 0.1 eV, or by 0.3 for an early metal's d and 0.7 for a metal's p."}, "notes": ["Our DFT code projects the states on free atoms' orbitals, made orthogonal by Löwdin's method, and our own script averages over energy, so counts and shares are approximate.", "A shell's centre is the mean energy of the middle 80% of its filled states, over all its element's atoms, and its marks are the means around their 10% and 90% points. Its count includes its share of the bonds, so a formally empty shell has one too.", "What a shell has below the lowest energy that is counted, as in the 2s bands of N, O and F, is left out, so its count can be short.", "Energies are from the valence-band top, and states are counted down to −12 eV, or −17 for K 3p, Ba 5p and Bi 6s. A shell may have gaps between its marks, so its centre is a mean and needn't be a level. Weight in a distant band can pull a mark far out, and the centre too.", "The shares of the highest filled and the lowest empty state are means over any states that are degenerate with them. Those within 0.3 eV can differ, since a flatter band nearby can outweigh that state.", "The rest of the states lies in shells that aren't named, such as most elements' outer s, or in no orbital, as between the atoms. Most metals' empty p shells aren't projected on, so their neighbours' counts and shares take in part of that weight.", "The empty d shell of Ba is projected on for the shares, and not for the counts.", "The d shell of Ba is wide enough to take in part of the neighbours' states, so its weight in the filled states can be too high.", "These states are calculated without spin–orbit coupling, which would split Ba 5p and Bi 6p.", "The remaining notes are on the crystal's structure and ground state.", "The gap in r²SCAN is typically 20 to 30% too narrow, by our tests."], "structure": {"cell": {"a": 4.254, "c": 13.274}, "sites": [["K", "2a", 0, 0, 0], ["Ba", "2a", 0, 0, 0.2975], ["Bi", "2a", 0, 0, 0.643], ["O", "2a", 0, 0, 0.4907], ["O", "2a", 0, 0, 0.7991], ["O", "4b", 0, 0.5, 0.1553]], "relaxed_in": "r²SCAN", "starting_structure": "a calculated one from the Alexandria database"}, "values": {"filled_shells": {"K 3p": {"electrons_per_atom": 6.0, "centre_eV": -11.7, "lower_mark_eV": -11.7, "upper_mark_eV": -11.7}, "Ba 5p": {"electrons_per_atom": 5.9, "centre_eV": -10.45, "lower_mark_eV": -10.6, "upper_mark_eV": -9.7}, "Bi 6s": {"electrons_per_atom": 1.0, "centre_eV": -8.37, "lower_mark_eV": -10.6, "upper_mark_eV": -5.6}, "Bi 6p": {"electrons_per_atom": 1.1, "centre_eV": -3.55, "lower_mark_eV": -6.2, "upper_mark_eV": -1.9}, "O 2p": {"electrons_per_atom": 5.1, "centre_eV": -1.33, "lower_mark_eV": -4.3, "upper_mark_eV": -0.3}}, "shares_within_0.3_eV_of_the_valence_band_top_percent": {"O 2p": 96, "Ba 5d": 2, "the rest": 2}, "shares_within_0.3_eV_of_the_conduction_band_bottom_percent": {"O 2p": 62, "Bi 6s": 20, "Ba 5d": 2, "the rest": 16}, "shares_of_the_highest_filled_state_percent": {"O 2p": 98, "the rest": 1}, "shares_of_the_lowest_empty_state_percent": {"O 2p": 60, "Bi 6s": 16, "Ba 5d": 1, "the rest": 22}}, "ground_state": {"method": "r²SCAN", "program": "our DFT code", "energy_above_hull_meV_per_atom": 0, "magnetic_order": "none"}, "notes_on_the_results": {"notes": ["The highest energy at which K 3p holds most of the states is −11.64 eV, and the next band begins 0.90 eV above that. The highest energy at which Ba 5p holds most of the states is −10.24 eV, and the next band begins 0.45 eV above that."]}, "run_times": {"this_property": ["Our DFT code, r²SCAN single point with density of states, 2 runs (7 atoms, 6×6×6 k-mesh, 14×14×14 k-mesh for the density of states): 18 to 21 s each on 16 vCPUs (Intel Xeon).", "Of these, the runs added for the analysis of the shells (methods run: r²SCAN) used 4.8 vCPU-minutes.", "Of these, the runs added for the analysis of the band edges (methods run: r²SCAN) used 5.6 vCPU-minutes.", "A calculation may also rest on runs that weren't added for it."]}}